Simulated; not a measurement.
{"formula": "Ga7AlAs8", "space_group": "F-43m", "property": "piezoelectric response", "method": {"name": "r²SCAN, from the Berry phases and stresses of strained cells, the Born charges and the vibrations at Γ, at 0 K", "program": "dft", "known_error": "In our tests of r²SCAN on three crystals like wurtzite, d₃₃ was 2 to 20% from the measured one, and a soft crystal's coefficients, or those whose electrons' and atoms' parts largely cancel, can be much further off."}, "notes": ["The coefficients are the independent ones of one domain, in Voigt's notation, with x along a and y in the plane of a and b. e is for a held strain, and d for a free crystal."], "caution": "Some of these results are doubtful; see the notes after them.", "values": {"largest_longitudinal_e_C_per_m2": 0.26, "largest_longitudinal_d_pC_per_N": 2.1, "largest_shear_d_pC_per_N": 3.7, "size_of_hydrostatic_d_pC_per_N": 0.0, "largest_longitudinal_g_mV_m_per_N": 18.4, "largest_thickness_coupling_k2_percent": 0.4, "largest_shear_thickness_coupling_k2_percent": 0.7, "largest_clamped_film_e31f_C_per_m2": 0.22, "largest_harvesting_figure_GPa": 0.4, "e_C_per_m2": {"e14": 0.22}, "d_pC_per_N": {"d14": 3.7}, "elastic_constants_GPa": {"C11": 117, "C12": 50.9, "C44": 60.0}}, "structure": {"cell": {"a": 11.337}, "sites": [["Ga", "4a", 0, 0, 0], ["Ga", "24g", 0.0002, 0.25, 0.25], ["Al", "4b", 0.5, 0.5, 0.5], ["As", "16e", 0.3751, 0.3751, 0.3751], ["As", "16e", 0.875, 0.875, 0.875]], "relaxed_in": "r²SCAN", "starting_structure": "an ordered model of a disordered alloy, made by putting other elements into a structure from the Materials Project or the Crystallography Open Database and relaxing it with the learned potential PET-OMat"}, "ground_state": {"method": "r²SCAN", "program": "dft", "energy_above_hull_meV_per_atom": 1, "magnetic_order": "none"}, "notes_on_the_results": {"notes": ["The longitudinal e is largest in size along [111], at +0.26 C/m². Of that, +0.91 comes from the electrons with the atoms held, and −0.65 from the atoms' shifts, to which the vibration at 262 cm⁻¹ (52% Ga and 48% As, by kinetic energy) gives −0.52.", "A plate's most nearly longitudinal thickness vibration has a coupling k² of up to 0.4%, with the plate's normal along [111]. Along it, the static permittivity with the cell held is 13.1, and the stiffness against stretching is 153 GPa. A shear thickness vibration's k² is up to 0.7%, with the normal along [110]. Its motion is along (x, y, z) = (0.00, 0.00, 1.00), with an e of 0.22 C/m² in size and a stiffness at zero field of 60.0 GPa. The static permittivity along that normal is 13.1.", "In a film that its substrate holds in the plane, the transverse coefficient e₃₁,f, which is the charge on its faces for a stretch in the plane, is up to 0.22 C/m² in size, with the film's normal along [001]. With that normal, e₃₁,f is −0.22 C/m² for a stretch along (x, y, z) = (0.71, −0.71, 0.00), against +0.22 for one across that. Of the −0.22, −0.79 comes from the electrons with the atoms held, and +0.57 from the atoms' shifts, to which the vibration at 262 cm⁻¹ (52% Ga and 48% As, by kinetic energy) gives +0.45. The harvesting figure e₃₁,f²/ε is up to 0.4 GPa, with the normal along [001], where the film's relative permittivity is 13.1.", "In size, the largest longitudinal d is 2.1 pC/N, along [111]. The largest voltage coefficient g of a plate with electrodes on its faces, which is d over the free crystal's permittivity, both along its normal, is 18.4 mV m/N, along [111]. The largest shear coefficient of any cut is 3.7 pC/N in size, with the field along [001], and the shear in the plane normal to the field. The crystal isn't polar, so an equal pressure on all sides gives no polarisation.", "The electrons' and the atoms' parts largely cancel, so e and the figures that follow from it are rough.", "The remaining notes are on the crystal's structure and ground state.", "At its size, the gap in r²SCAN is typically 20 to 40% too narrow, by our tests, and can be under half the real one."]}, "run_times": {"this_property": ["r²SCAN DFPT Γ-point phonons, permittivity and Born charges with their ground state (16 atoms, 4×4×4 k-mesh, 7×7×7 k-mesh for the density and further k-points of its own for the field's response): 89 s on 16 vCPUs (AMD EPYC).", "r²SCAN single point with Berry-phase polarisation, 3 runs (16 atoms, 4×4×4 k-mesh): 56 s to 2.5 min each on 4 vCPUs, summing to 5.7 min.", "Together these used 47 vCPU-minutes."]}}